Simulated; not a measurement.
{"formula": "MnFe3", "space_group": "P6_3/mmc", "property": "plasma frequency and Fermi velocity", "method": {"name": "r²SCAN", "program": "The DFT code and BoltzTraP2 26.3.1", "known_error": "In our tests on 28 metals, its plasma frequencies missed the measured ones by 13% in the median and were mostly too high, most of all in the magnets Fe and FeSn, at 1.7 and 2.6 times the measured."}, "notes": ["BoltzTraP2 interpolated the bands from 1524 irreducible k-points. The sums over the Fermi surface are at 300 K, without spin–orbit coupling. The plasma frequency is Drude's, unscreened. All electrons are taken to have one mean free path λ, which isn't calculated. Correlations that make electrons heavier are left out.", "These are the figures of the magnetic order that is given, and can change much with that order.", "The remaining notes are on the crystal's structure and ground state.", "r²SCAN puts the magnetic metals Cr, Fe and Co too low in energy beside many of their compounds, so one that has been made can seem unstable, most of all where that element is among its competing phases.", "r²SCAN can give a metal moments that are too large, or that the real one lacks, and can choose the wrong order."], "caution": "The crystal's structure or ground state is in some doubt; see the notes after the results.", "values": {"plasma_frequency_eV": 2.44, "rms_fermi_velocity_1e5_m_per_s": 1.93, "resistivity_times_mean_free_path_1e-16_ohm_m2": 19.3, "lowest_plasma_frequency_eV": 2.42, "highest_plasma_frequency_eV": 2.5, "resistivity_times_mean_free_path_along_best_axis_1e-16_ohm_m2": 19.3, "resistivity_times_mean_free_path_along_worst_axis_1e-16_ohm_m2": 19.4, "spin_polarisation_of_current_percent": -7}, "structure": {"cell": {"a": 5.142, "c": 8.363}, "sites": [["Mn", "2a", 0, 0, 0], ["Mn", "2c", "1/3", "2/3", 0.25], ["Fe", "6g", 0.5, 0, 0], ["Fe", "6h", 0.8242, 0.6484, 0.25]], "relaxed_in": "r²SCAN", "starting_structure": "a calculated one from the Alexandria database"}, "ground_state": {"method": "r²SCAN", "program": "dft", "energy_above_hull_meV_per_atom": 127, "magnetic_order": "ferrimagnetic"}, "notes_on_the_results": {"notes": ["The plasma frequency is 2.42 eV in the ab plane and 2.50 along c, with a root mean square of 2.44.", "The resistivity times λ is 19.3 × 10⁻¹⁶ Ω m² in the ab plane and 19.4 along c, with a harmonic mean of 19.3.", "The mean plasma frequency is 1.67 eV for the majority spin and 1.79 eV for the minority spin, which add in squares. In these sums the two spins have 0.06 and 0.68 states per eV and atom, with root-mean-square velocities of 4.78 and 1.47 × 10⁵ m/s. With one relaxation time, the current's spin polarisation is 7%, in favour of the minority spin.", "The remaining notes are on the crystal's structure and ground state.", "Another structure of this formula, one from the Materials Project in space group P4/mmm, lies 48 meV per atom below the crystal."]}, "run_times": {"this_property": ["r²SCAN single point with band energies, 18 runs (16 atoms, 600 k-points, spin-polarised): from 24 s (bands at 48 k-points) to 77 s (bands at 292 k-points) on 16 vCPUs, summing to 14 min.", "BoltzTraP2, band interpolation and Boltzmann transport, 5 runs (16 atoms): from 5 s (20 bands, 48 irreducible k-points) to 30 s (20 bands, 1,524 irreducible k-points) on 4 vCPUs (AMD EPYC), summing to 57 s.", "Together these used 3.8 vCPU-hours."]}}